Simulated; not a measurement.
{"formula": "Sr6As3P", "space_group": "P2_1/c", "property": "band gap", "method": {"name": "HSE06, without phonons or spin–orbit coupling, but for the values that name the coupling", "program": "dft", "known_error": "In our tests on 150 semiconductors to which it gave 1 to 4 eV, HSE06 missed the measured gap by 0.3 eV on average, and was up to about 1 eV too narrow in ionic ones."}, "structure": {"cell": {"a": 7.658, "b": 8.133, "c": 13.399, "beta": 124.91}, "sites": [["Sr", "4e", 0.1152, 0.1858, 0.4267], ["Sr", "4e", 0.2419, 0.6904, 0.425], ["Sr", "4e", 0.4006, 0.0782, 0.2527], ["As", "2a", 0, 0, 0], ["As", "4e", 0.2246, 0.0746, 0.7497], ["P", "2d", 0.5, 0, 0.5]], "relaxed_in": "r²SCAN+rVV10", "starting_structure": "a calculated one from the Alexandria database"}, "values": {"band_gap_eV": 1.41, "gap_type": "direct", "valence_top_at": "Γ", "conduction_bottom_at": "Γ", "least_direct_gap_eV": 1.41, "band_gap_with_spin_orbit_eV": 1.39}, "ground_state": {"method": "r²SCAN+rVV10", "program": "dft", "energy_above_hull_meV_per_atom": 50, "band_gap_eV": 1.2, "magnetic_order": "none"}, "notes_on_the_results": {"notes": ["The gap with spin–orbit coupling is HSE06's, less the 0.02 eV that the coupling takes from the gap in r²SCAN on this structure."]}, "run_times": {"this_property": ["HSE06 single point with band energies (20 atoms, 18 k-points, bands at 6 k-points): 25 s on 32 vCPUs (AMD EPYC).", "r²SCAN single point (20 atoms, 18 k-points): 15 s on 4 vCPUs (AMD EPYC).", "r²SCAN single point (20 atoms, 60 k-points): 11 s on 16 vCPUs (AMD EPYC).", "r²SCAN single point with band energies, 2 runs (20 atoms, 18 k-points): 9 s (bands at 10 k-points) and 19 s (bands at 46 k-points) on 16 vCPUs (AMD EPYC).", "r²SCAN+SOC single point with band energies (20 atoms, 18 k-points, with a search for the band edges over many further k-points): 30 s on 16 vCPUs (AMD EPYC).", "Together these used 33 vCPU-minutes.", "Of these, the runs added for a study of the band edges with spin–orbit coupling (methods run: r²SCAN, r²SCAN+SOC) used 19 vCPU-minutes.", "A calculation may also rest on runs that weren't added for it."]}}